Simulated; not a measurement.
{"title": "A matched pair for the selective deposition of Ru: Ru(dmbd)(CO)₃, with AcOH as the inhibitor, on TiN(100) and on Si₃N₄", "precursor": "Ru(dmbd)(CO)₃ [tricarbonyl(2,3-dimethylbutadiene)ruthenium]", "inhibitor": "AcOH [acetic acid]", "co-reactant": "H₂ [hydrogen]", "series": ["Selective deposition: each precursor, after AcOH [acetic acid], on two surfaces. The first is bare TiN(100), and the second is amorphous Si₃N₄ with 4.3 NH₂ and 4.3 NH per nm²", "Selective deposition: Ru(dmbd)(CO)₃ [tricarbonyl(2,3-dimethylbutadiene)ruthenium], after each inhibitor, on two surfaces. The first is bare TiN(100), and the second is amorphous Si₃N₄ with 4.3 NH₂ and 4.3 NH per nm²"], "method": "Plane-wave PAW DFT, on periodic slabs. Learned potentials quenched any glass and proposed the poses and paths, and r²SCAN+rVV10 refined the lowest, so it gives the structures, bond lengths and charges. The other functionals' energies are single points on those structures, with hybrids only where the slab has a gap. A lower pose or path may exist, and only a few sorts of first reaction were searched. On a layer those were up to three sorts at what is left of the surface, and one attack on the inhibitor.", "known_errors": "Such calculations failed our test of whether they predict a measured selectivity. A kinetic rule, which we fixed beforehand, turned their energies into a call of growth on one surface, on the other, or with no selectivity. It was right for 22 of 50 published cases (44%), where always saying “no selectivity” is right for 25. Of the 25 selective cases it got 6 and had 3 backwards, and it called 9 of the other 25 selective. Where all the functionals agreed it was right for 19 of 38. On 24 further cases it got 11, as does that same guess. This tests the slabs, the energies and that rule together, and says nothing of any one energy's accuracy. The simpler comparisons of rates that are given here weren't tested themselves, and neither they nor the methods' agreement should be read as a forecast of whether or where a film grows. Each surface is one small, ideal patch, which is taken to stay as it is. A rate is that of the most reactive site that was found, however scarce, so a face with few such sites can seem as reactive as one with many. Steps, grain boundaries, dirt, later reactions, the precursor's decomposition in the gas and the growth of nuclei are left out, so a ratio of first steps' rates isn't a film's selectivity. This method's transition states missed our check against measurements: r²SCAN+rVV10 put 18 of 19, mostly of small molecules on silicon and metals, lower against the gas than experiments do, and was off by 0.38 eV on average (76% of their mean size, or 3.7 decades in a rate at 250 °C), and rev-vdW-DF2 by 0.30 eV (59%). A second check judged r²SCAN+rVV10's mean errors by pass marks that we fixed beforehand. Its measurements are mostly of small molecules, and its desorptions mostly of weakly bound ones, near 200 K. The 55 free-energy barriers to desorption from metals were 22% off, mostly too high, which passes, but is no better than guessing one value for all (rev-vdW-DF2 was 30% off, mostly too low, and misses). Without Au and Ag r²SCAN+rVV10's error is 32%, which would miss. The 31 on bare oxides and graphite were 18% off, which passes (rev-vdW-DF2 was 29% off, and misses). The 20 prefactors of desorption were 1.5 decades off, mostly too high, which only just passes, but is no better than guessing one value for all. The 16 free-energy barriers to a first reaction on metals were 26% off, mostly too low, which misses (rev-vdW-DF2 was 26% off, mostly too low, and misses). The 14 free-energy barriers to a layer's decomposition on metals were 51% off, mostly too high, which misses, and is no better than guessing one value for all (rev-vdW-DF2 was 50% off, and misses). The worst was four times too high, in a perfect layer that left its fragments no free site, and 3 more layers gave no value. The 10 chances that a precursor reacts at a collision were 4.2 decades off, too high in 8, which misses, and is no better than guessing one value for all (rev-vdW-DF2 was 4.0 decades off, too high in 8, and misses). About half of those references are our estimates from the dose that saturates a face, whereas the calculation is for its best site. The 12 chances that H₂ or CH₄ reacts at a collision with a metal were 1.6 decades off, too high in 12, which passes (rev-vdW-DF2 was 1.0 decades off, too high in 10, and passes). The 43 full layers' densities were 27% off, which misses. On metals the outcome was right for 42 of 43 molecules that react on heating, and 18 of 27 that leave whole, which misses. Another 5 of its slowest cases hadn't ended. No rate was checked for a precursor of Mo, Ru or Hf, on a native oxide, or for any precursor on a layer. The Si₃N₄ slab isn't in its lowest form. The values here count from the slab as it was prepared, unless they say otherwise.", "definitions": "Energies are electronic ones, in eV, with no zero-point term. A binding energy, a top and a reaction energy count from the surface and the molecule apart, and are negative where they lie lower. A reaction's top is its highest saddle, or what stands in for one, and its products may lie higher still. Its barrier is that top above the whole molecule's bound state, as it's given. No barrier was searched between that state and the gas or a path's start, so the desorption barrier is taken as the binding's size. A reaction's values are those of the site where its path was followed, and its product may lie lower at another. A table of the fastest reaction's rates takes each method's own fastest at each temperature. But on a layer each reaction's way in from the gas was followed too, and gives the top where it's the harder step. A layer's loss counts from the intact layer, with any co-reactant apart. It's that of one of the better-held molecules, so a weaker one may go sooner, and the last ones later. A method that has no value for it is given r²SCAN+rVV10's in the fates. Those and the uptakes are a freshly dosed layer's, before any co-reactant. A star marks what is bound to the surface, and ·H a molecule or ligand that has taken up a hydrogen.", "rates": {"about": "Rates are by transition-state theory, from each named method's energies on r²SCAN+rVV10's structures, with a value for each temperature. The spread is the range of the methods' logarithms. rev-vdW-DF2 and optB88-vdW are close kin, so their agreement shows little. Gases are ideal, with their translation, rigid rotation, symmetry number and spin. Calculated vibrations are r²SCAN+rVV10's harmonic ones, of the whole molecule and of the surface's light atoms that it engages. A small imaginary one counts as real, and any under 50 cm⁻¹ is raised to that. Estimated vibrations come from a rule of ours, which turns a gas's rigid motions into soft vibrations and is fitted to calculated ones, so their prefactors are only typical ones. On 919 calculated states, most of them outside that fit, it misses the free energy's thermal part by 12% on average (about 13-fold in a rate at 280 °C), and by far more with bulky ligands, so it's shifted to match a like calculated state where there is one. For a bulky precursor that is bonded or reacting on an insulator's layer, that shift instead comes from fits of ours to how tightly its structure is held, made on about 4,000 calculated states. With each face left out in turn, they miss those states' thermal part by 5% on average (about threefold in a rate at 250 °C). They're less sure in the most crowded states, and at a top that is no saddle. On a conductor's layer the same fits are used, and are less sure, since they were made on insulators. They're corrected there by half of their mean miss on the clean face, for that precursor or else for others. Every site is taken to cover 0.2 nm², to match the calculated one, to ignore its neighbours and to trap each molecule that strikes it while it's empty. Desorption follows from that by detailed balance. “At once” marks a constant over kT/h, about 10¹³ s⁻¹, where this theory fails and no spread is given. A reaction's rate is how fast an unreacted site is converted for good, if that were its only reaction. A product can fall back until its by-product leaves, or until a further step uses it up, which is assumed to take a second. Only the time that a site spends unreacted is counted, so a rate can exceed that step's. A layer's group that leaves as a molecule counts as lost only once it's in the gas. An H atom that splits off an arriving molecule on a metal is assumed not to return. The rate includes the wait for a molecule, so it can't exceed the collisions, and methods that all reach that limit may still differ on the barrier. Tunnelling, other conformers and a weakly bound molecule's free gliding are left out, so the spread isn't the whole error. These are single steps on an ideal face, and not rates of growth.", "celsius": [150, 250, 350], "pressures_Pa": {"precursor": 10, "inhibitor": 100, "co-reactant": 100}}, "surfaces": {"TiN(100)": {"is": "bare TiN(100)", "work_function_eV": {"r²SCAN+rVV10": 2.79}}, "Si₃N₄": {"is": "amorphous Si₃N₄ with 4.3 NH₂ and 4.3 NH per nm²", "note": "This is one patch of 1.2 nm² of one glass, whose sites differ from each other and from other patches'. Its top has tetrahedra that share an edge, which may be unusually reactive.", "slab's_band_edges_from_the_vacuum_eV": {"r²SCAN+rVV10": {"highest_filled": -4.53, "lowest_empty": -0.76}, "HSE06-D3(BJ)": {"highest_filled": -5.15, "lowest_empty": -0.75}}}}, "precursor_on_the_clean_surfaces": {"TiN(100)": {"cell": "1.16 nm², 104 atoms before the gas, 3×3 k-points and 540 eV", "whole_molecule": {"held_by": "3 bonds between its O and the face's Ti and 4 bonds between its C and the face's Ti", "shortest_distances_Å": {"its O to the face's Ti": 2.14, "its C to the face's Ti": 2.27}, "its_most_stretched_bond": "C–O, by 6%", "bader_charge_of_the_bound_molecule_e": -1.29, "binding_energy_eV": {"r²SCAN+rVV10": -1.79, "rev-vdW-DF2": -1.26, "optB88-vdW": -1.52, "spread": "0.53 eV (30%)"}, "vibrations": "calculated", "desorption": {"log10_prefactor_per_second_at_250_C": 20.4, "log10_rate_constant_per_second": {"r²SCAN+rVV10": [-0.4, 3.6, 6.3], "rev-vdW-DF2": [5.9, 8.7, 10.6], "optB88-vdW": [2.8, 6.2, 8.5], "spread": [6.3, 5.1, 4.3]}}}, "fastest_reaction_by_r²SCAN+rVV10_at_250_C": {"equation": "Ru(dmbd)(CO)₃ → Ru(CO)₃* + dmbd*", "doubts": ["Some of these results are doubtful; see the notes after them."], "sort": "scission of its Ru–dmbd bond", "lengths_at_its_top_Å": {"Ru–C, parting": 4.35}, "bader_charge_of_the_gas's_atoms_at_its_end_e": -1.04, "vibrations": "calculated and estimated", "log10_prefactor_per_second_at_250_C": 13.1, "notes_on_the_results": {"doubts": ["A constrained structure stands in for its transition state, so its rate is rough.", "On its path the molecule comes near its periodic image, so the values include that contact."]}}, "other_reactions": [{"equation": "Ru(dmbd)(CO)₃ → RuC₉H₁₀O₃*, with new covalent bonds", "notes_on_the_results": {"doubts": ["At 250 °C its product mostly falls back."]}}, {"equation": "Ru(dmbd)(CO)₃ → Ru(dmbd)(CO)₂* + CO*", "doubts": ["Some of these results are doubtful; see the notes after them."], "notes_on_the_results": {"doubts": ["At 250 °C its product mostly falls back.", "Its reaction energy is that of a lower form of the product, to which no way was calculated."]}}]}, "Si₃N₄": {"cell": "1.16 nm², 105 atoms before the gas, 1×1 k-points and 540 eV", "doubts": ["Some of these results are doubtful; see the notes after them."], "whole_molecule": {"held_by": "no bond or hydrogen bond, going by distances", "shortest_distances_Å": {"its C to the face's H": 2.4}, "bader_charge_of_the_bound_molecule_e": -0.02, "binding_energy_eV": {"r²SCAN+rVV10": -0.78, "rev-vdW-DF2": -0.67, "optB88-vdW": -0.92, "HSE06-D3(BJ)": -0.88, "ωB97M-V": -0.84, "spread": "0.25 eV (32%)"}, "vibrations": "calculated", "desorption": {"log10_prefactor_per_second_at_250_C": 17.9, "log10_rate_constant_per_second": {"r²SCAN+rVV10": [9.8, 11.4, 12.4], "rev-vdW-DF2": [11.2, 12.5, "at once"], "optB88-vdW": [8.2, 10.1, 11.3], "HSE06-D3(BJ)": [8.6, 10.4, 11.6], "ωB97M-V": [9.1, 10.8, 11.9], "spread": [3.0, 2.4, null]}}}, "fastest_reaction_by_r²SCAN+rVV10_at_250_C": {"equation": "Ru(dmbd)(CO)₃ → Ru(dmbd)(CO)₂* + CO", "sort": "loss of its CO to the gas", "lengths_at_its_top_Å": {"Ru–C, parting": 1.86, "Ru–N, forming": 2.95}, "reaction_energy_with_the_by_product_in_the_gas_eV": {"r²SCAN+rVV10": 0.2, "rev-vdW-DF2": 0.27, "optB88-vdW": 0.02, "HSE06-D3(BJ)": 0.03, "ωB97M-V": -0.07, "spread": "0.34 eV (170%)"}, "desorption_barrier_of_the_by_product_eV": {"r²SCAN+rVV10": 0.16, "rev-vdW-DF2": 0.13, "optB88-vdW": 0.21, "HSE06-D3(BJ)": 0.18, "ωB97M-V": 0.16, "spread": "0.08 eV (50%)"}, "vibrations": "calculated", "log10_prefactor_per_second_at_250_C": 13.6}, "other_reactions": [{"equation": "Ru(dmbd)(CO)₃ → RuC₉H₁₀O₃(NH₂)*, with what it took from the face in brackets"}, {"equation": "N–H* + Ru(dmbd)(CO)₃ → N–Ru(CO)₃(dmbd·H)*", "notes_on_the_results": {"doubts": ["At 250 °C its product mostly falls back.", "A path with a saddle 0.88 eV lower was passed over, for its poorer product or its other stages."]}}], "notes_on_the_results": {"doubts": ["D3's coefficients for Ru switch near these structures, by a step of about 0.09 eV for each such atom, so HSE06-D3(BJ)'s values are less sure."]}}}, "inhibitor_on_the_clean_surfaces": {"TiN(100)": {"cell": "1.16 nm², 104 atoms before the gas, 3×3 k-points and 540 eV", "doubts": ["Some of these results are doubtful; see the notes after them."], "whole_molecule": {"held_by": "1 bond between its O and the face's Ti and 1 hydrogen bond between its H and the face's N", "shortest_distances_Å": {"its O to the face's Ti": 2.17, "its H to the face's N": 1.56}, "its_most_stretched_bond": "O–H, by 9%", "bader_charge_of_the_bound_molecule_e": -0.11, "binding_energy_eV": {"r²SCAN+rVV10": -1.21, "rev-vdW-DF2": -1.04, "optB88-vdW": -1.12, "spread": "0.17 eV (14%)"}, "vibrations": "calculated", "desorption": {"log10_prefactor_per_second_at_250_C": 17.2, "log10_rate_constant_per_second": {"r²SCAN+rVV10": [3.3, 5.9, 7.7], "rev-vdW-DF2": [5.2, 7.5, 9.1], "optB88-vdW": [4.4, 6.8, 8.5], "spread": [1.9, 1.6, 1.4]}}}, "fastest_reaction_by_r²SCAN+rVV10_at_250_C": {"equation": "AcOH → OAc* + H*, by O–H scission, with the H going to the face's N", "sort": "scission of its O–H bond at the face's N", "lengths_at_its_top_Å": {"O–H, parting": 1.17, "H–N, forming": 1.35}, "bader_charge_of_the_gas's_atoms_at_its_end_e": -0.4, "vibrations": "calculated"}, "notes_on_the_results": {"doubts": ["The program warned of the electronic state or energy of the bound molecule (density in vacuum)."]}}, "Si₃N₄": {"cell": "1.16 nm², 105 atoms before the gas, 1×1 k-points and 540 eV", "whole_molecule": {"held_by": "1 hydrogen bond between its H and the face's N and 2 hydrogen bonds between its O and the face's H", "shortest_distances_Å": {"its H to the face's N": 1.56, "its O to the face's H": 1.89}, "its_most_stretched_bond": "O–H, by 8%", "bader_charge_of_the_bound_molecule_e": -0.1, "binding_energy_eV": {"r²SCAN+rVV10": -1.02, "rev-vdW-DF2": -0.93, "optB88-vdW": -1.04, "HSE06-D3(BJ)": -1.05, "ωB97M-V": -0.95, "spread": "0.12 eV (12%)"}, "vibrations": "calculated", "desorption": {"log10_prefactor_per_second_at_250_C": 18.2, "log10_rate_constant_per_second": {"r²SCAN+rVV10": [6.9, 9.0], "rev-vdW-DF2": [7.9, 9.9, 11.2], "optB88-vdW": [6.6, 8.9, 10.3], "HSE06-D3(BJ)": [6.5, 10.3], "ωB97M-V": [7.8, 9.8, 11.1]}}}, "fastest_reaction_by_r²SCAN+rVV10_at_250_C": {"equation": "NH₂* + AcOH → OAc* + NH₃", "doubts": ["Some of these results are doubtful; see the notes after them."], "sort": "condensation of its O–H with the face's N–H group", "lengths_at_its_top_Å": {"O–H, parting": 1.55, "H–N, forming": 1.07, "Si–O, forming": 2.17}, "reaction_energy_with_the_by_product_in_the_gas_eV": {"r²SCAN+rVV10": -0.68, "rev-vdW-DF2": -0.58, "optB88-vdW": -0.68, "HSE06-D3(BJ)": -0.63, "ωB97M-V": -0.69, "spread": "0.11 eV (16%)"}, "desorption_barrier_of_the_by_product_eV": {"r²SCAN+rVV10": 0.33, "rev-vdW-DF2": 0.28, "optB88-vdW": 0.34, "HSE06-D3(BJ)": 0.29, "ωB97M-V": 0.34, "spread": "0.06 eV (18%)"}, "vibrations": "calculated and estimated", "log10_prefactor_per_second_at_250_C": 13.3, "notes_on_the_results": {"doubts": ["Its top has no imaginary vibration among the atoms that were moved, so it's very flat, or needs more of the face to move."]}}, "other_reactions": [{"equation": "AcOH → OAc* + H*, by O–H scission, opening one of the face's Si–N bonds", "notes_on_the_results": {"doubts": ["At 250 °C its product mostly falls back."]}}]}}, "inhibitor_layers": {"TiN(100)": {"form": "a layer of C₂H₃O₂ from AcOH, held by O–Ti bonds (AcOH → C₂H₃O₂* + ½ H₂)", "molecules_in_the_cell": 10, "molecules_per_nm2": 5.6, "height_Å": 4.5, "bonds_to_the_face": {"O–Ti": {"for_each_molecule": 2.0, "mean_Å": 2.05}}, "share_of_the_face_hidden_from_above": 0.87, "widest_opening_from_above_Å": 1.7, "widest_opening_with_one_missing_Å": 4.1, "energy_of_adding_the_first_eV": {"r²SCAN+rVV10": -2.52, "rev-vdW-DF2": -2.22, "optB88-vdW": -2.38, "spread": "0.30 eV (12%)"}, "loss_by_heat": {"equation": "C₂H₃O₂* → C₂H₃O* + O*", "doubts": ["An acid's layer on a metal may also decompose by C–H scission, which wasn't searched, and so may go far sooner than this.", "Some of these results are doubtful; see the notes after them."], "reaction_energy_eV": {"r²SCAN+rVV10": 1.97, "rev-vdW-DF2": 2.08, "optB88-vdW": 1.93, "spread": "0.15 eV (8%)"}, "vibrations": "calculated and estimated", "log10_rate_of_crossing_its_top_per_molecule_per_second": {"r²SCAN+rVV10": [-13.0, -7.9, -4.5], "rev-vdW-DF2": [-13.8, -8.6, -5.1], "optB88-vdW": [-12.5, -7.6, -4.2], "spread": [1.3, 1.0, 0.9]}, "notes_on_the_results": {"doubts": ["By r²SCAN+rVV10 at 250 °C its product mostly falls back, so its rate of crossing is an upper limit on its decomposing by this path.", "In C₂H₃O₂* → C₂H₃O* + O* nothing was followed to the gas. Its products lie where the path ended, which may be far above their lowest places. So the molecule may decompose nearly as fast as it crosses that top."]}}, "loss_by_H₂": {"equation": "C₂H₃O₂* + H₂ → AcOH + H*", "doubts": ["Some of these results are doubtful; see the notes after them."], "note": "In r²SCAN+rVV10 its top is crossed far faster than this, and the rate is set by the escape of what leaves.", "reaction_energy_with_the_by_product_adsorbed_eV": {"r²SCAN+rVV10": 1.04, "optB88-vdW": 1.09}, "reaction_energy_with_the_by_product_in_the_gas_eV": {"r²SCAN+rVV10": 2.88, "rev-vdW-DF2": 2.73, "optB88-vdW": 2.93, "spread": "0.20 eV (7%)"}, "vibrations": "calculated", "log10_rate_per_molecule_per_second": {"r²SCAN+rVV10": [-26.1, -19.5, -15.0], "rev-vdW-DF2": [-24.4, -18.1, -13.8], "optB88-vdW": [-26.7, -20.0, -15.4], "spread": [2.3, 1.9, 1.6]}, "notes_on_the_results": {"doubts": ["Another proposed path, which might be lower, came to nothing in DFT.", "Its saddle is very loose, or another motion's."]}}}, "Si₃N₄": {"form": "a layer of C₂H₃O₂ from AcOH, held by O–Si bonds, in place of some of the face's NH₂ (AcOH + NH₂* → C₂H₃O₂* + NH₃)", "molecules_in_the_cell": 5, "molecules_per_nm2": 4.3, "height_Å": 2.9, "bonds_to_the_face": {"O–Si": {"for_each_molecule": 1.0, "mean_Å": 1.67}}, "hydrogen_bonds": {"the face's N–H to its O": {"for_each_molecule": 0.6, "mean_Å": 2.16}}, "widest_opening_from_above_Å": 3.4, "widest_opening_with_one_missing_Å": 3.4, "face's_protons_left_in_the_cell": {"N–H": 5}, "energy_of_adding_the_first_eV": {"r²SCAN+rVV10": -0.74, "rev-vdW-DF2": -0.68, "optB88-vdW": -0.79, "HSE06-D3(BJ)": -0.7, "ωB97M-V": -0.77, "spread": "0.11 eV (15%)"}, "loss_by_heat": {"equation": "C₂H₃O₂* + H* → AcOH", "doubts": ["Some of these results are doubtful; see the notes after them."], "note": "In r²SCAN+rVV10 its top is crossed far faster than this, and the rate is set by the escape of what leaves.", "reaction_energy_with_the_by_product_adsorbed_eV": {"r²SCAN+rVV10": 1.95, "rev-vdW-DF2": 1.85, "optB88-vdW": 1.94, "HSE06-D3(BJ)": 1.97, "ωB97M-V": 2.05, "spread": "0.20 eV (10%)"}, "reaction_energy_with_the_by_product_in_the_gas_eV": {"r²SCAN+rVV10": 4.13, "rev-vdW-DF2": 3.84, "optB88-vdW": 4.05, "HSE06-D3(BJ)": 4.16, "ωB97M-V": 4.24, "spread": "0.40 eV (10%)"}, "vibrations": "calculated", "log10_rate_per_molecule_per_second": {"r²SCAN+rVV10": [-30.1, -20.9], "rev-vdW-DF2": [-26.7, -18.1, -12.3], "optB88-vdW": [-29.2, -20.1, -14.0], "HSE06-D3(BJ)": [-30.4, -21.1, -14.9], "ωB97M-V": [-31.4, -21.9, -15.5]}, "notes_on_the_results": {"doubts": ["One of its bonds parts where no saddle was located, so its saddle is that of another stage.", "Its saddle is very loose, or another motion's.", "The layer is crowded, in that its weakest molecule gains 0.3 eV less than a lone one in r²SCAN+rVV10. Any one molecule's loss can relieve that, so a fast loss may only thin the layer."]}}, "loss_by_H₂": {"equation": "C₂H₃O₂* + H₂ → AcOH + H*", "doubts": ["Some of these results are doubtful; see the notes after them."], "reaction_energy_with_the_by_product_in_the_gas_eV": {"r²SCAN+rVV10": 1.1, "rev-vdW-DF2": 0.97, "optB88-vdW": 1.14, "HSE06-D3(BJ)": 0.94, "ωB97M-V": 1.13, "spread": "0.20 eV (18%)"}, "vibrations": "calculated", "log10_rate_per_molecule_per_second": {"r²SCAN+rVV10": [-20.7, -16.2, -13.2], "rev-vdW-DF2": [-20.1, -15.8], "optB88-vdW": [-21.0, -16.5], "HSE06-D3(BJ)": [-20.8, -16.4, -13.3], "ωB97M-V": [-23.3, -18.3, -15.0]}, "notes_on_the_results": {"doubts": ["The layer is crowded, in that its weakest molecule gains 0.3 eV less than a lone one in r²SCAN+rVV10. Any one molecule's loss can relieve that, so a fast loss may only thin the layer."]}}}}, "precursor_on_a_full_layer": {"TiN(100)": {"not_searched": ["The clean face's reaction Ru(dmbd)(CO)₃ → RuC₉H₁₀O₃*, with new covalent bonds wasn't searched here."], "whole_molecule": {"held_by": "no bond or hydrogen bond, going by distances", "shortest_distances_Å": {"its C to an inhibitor's H": 2.7}, "height_of_its_Ru_above_the_undisturbed_layer's_highest_heavy_atom_Å": 2.8, "bader_charge_of_the_bound_molecule_e": -0.01, "binding_energy_eV": {"r²SCAN+rVV10": -0.46, "rev-vdW-DF2": -0.3, "optB88-vdW": -0.55, "spread": "0.25 eV (54%)"}, "vibrations": "estimated", "desorption": {"log10_rate_constant_per_second": {"r²SCAN+rVV10": ["at once", "at once", "at once"], "rev-vdW-DF2": ["at once", "at once", "at once"], "optB88-vdW": ["at once", "at once", "at once"]}}}}, "Si₃N₄": {"cell": "1.16 nm², with 125 atoms in the slab and its layer, 1×1 k-points and a cutoff of 540 eV", "doubts": ["Some of these results are doubtful; see the notes after them."], "not_searched": ["The clean face's reaction N–H* + Ru(dmbd)(CO)₃ → N–Ru(CO)₃(dmbd·H)* wasn't searched here."], "whole_molecule": {"held_by": "hydrogen bonding of its O to the face's H", "shortest_distances_Å": {"its O to the face's H": 2.27}, "height_of_its_Ru_above_the_undisturbed_layer's_highest_heavy_atom_Å": 1.7, "bader_charge_of_the_bound_molecule_e": -0.01, "binding_energy_eV": {"rev-vdW-DF2": -0.61, "optB88-vdW": -0.92, "HSE06-D3(BJ)": -0.71, "ωB97M-V": -0.8}, "vibrations": "estimated", "desorption": {"log10_rate_constant_per_second": {"r²SCAN+rVV10": [11.0, 12.5, "at once"], "rev-vdW-DF2": [12.5, "at once", "at once"], "optB88-vdW": [10.6, 11.9], "HSE06-D3(BJ)": [11.4, 12.7, "at once"], "ωB97M-V": [10.3]}}}, "fastest_reaction_by_r²SCAN+rVV10_at_250_C": {"equation": "Ru(dmbd)(CO)₃ → RuC₉H₁₀O₃(NH₂)*, with what it took from the face in brackets", "sort": "a reaction in which the face's Si–N bond parts", "lengths_at_its_top_Å": {"Si–N, parting": 1.94, "O–Si, forming": 2.15, "C–N, forming": 1.49}, "reaction_energy_eV": {"r²SCAN+rVV10": -0.61, "rev-vdW-DF2": -0.35, "optB88-vdW": -0.66, "HSE06-D3(BJ)": -0.59, "ωB97M-V": -0.52, "spread": "0.31 eV (51%)"}, "vibrations": "calculated and estimated", "log10_prefactor_per_second_at_250_C": 11.0}, "other_reactions": [{"equation": "Ru(dmbd)(CO)₃ → Ru(dmbd)(CO)₂* + CO", "doubts": ["Its by-product was started where a simple model of dispersion holds it well, so it may bind more strongly elsewhere on the surface."]}], "notes_on_the_results": {"doubts": ["D3's coefficients for Ru switch near these structures, by a step of about 0.12 eV for each such atom, so HSE06-D3(BJ)'s values are less sure."]}}}, "precursor_on_a_layer_with_one_molecule_missing": {"TiN(100)": {"not_searched": ["The clean face's reaction Ru(dmbd)(CO)₃ → RuC₉H₁₀O₃*, with new covalent bonds wasn't searched here.", "The products of scission of its Ru–dmbd bond didn't keep their bonds as DFT relaxed them."], "whole_molecule": {"held_by": "bonding of its O to the face's Ti", "shortest_distances_Å": {"its O to the face's Ti": 2.27}, "height_of_its_Ru_above_the_undisturbed_layer's_highest_heavy_atom_Å": 1.0, "bader_charge_of_the_bound_molecule_e": -0.04, "binding_energy_eV": {"r²SCAN+rVV10": -1.25, "rev-vdW-DF2": -0.99, "optB88-vdW": -1.39, "spread": "0.40 eV (32%)"}, "vibrations": "estimated", "desorption": {"log10_prefactor_per_second_at_250_C": 19.0, "log10_rate_constant_per_second": {"r²SCAN+rVV10": [5.0, 7.7, 9.5], "rev-vdW-DF2": [8.1, 10.2, 11.6], "optB88-vdW": [3.4, 6.4, 8.4], "spread": [4.7, 3.8, 3.2]}}}, "fastest_reaction_by_r²SCAN+rVV10_at_250_C": {"equation": "Ru(dmbd)(CO)₃ → Ru(dmbd)(CO)₂* + CO*", "doubts": ["Some of these results are doubtful; see the notes after them."], "sort": "scission of its Ru–CO bond", "reaction_energy_eV": {"r²SCAN+rVV10": -0.07, "rev-vdW-DF2": 0.29, "optB88-vdW": -0.16, "spread": "0.45 eV"}, "vibrations": "estimated", "notes_on_the_results": {"doubts": ["Its energy rises all the way to its products, with no transition state. By r²SCAN+rVV10 at 250 °C its product mostly falls back, so its rate rests on the assumed further step, and would be higher if that is quicker, as when its parts move apart on the metal or one of them desorbs."]}}, "other_reactions": [{"equation": "[C₂H₃O₂]* + Ru(dmbd)(CO)₃ → [C₂H₃O₂]Ru(dmbd)(CO)₂* + CO, where the inhibitor's group is in square brackets", "doubts": ["Some of these results are doubtful; see the notes after them."], "notes_on_the_results": {"doubts": ["It rises to its products, with no saddle.", "The surface without what leaves has no sound energy, so the rate takes that leaving to be free."]}}]}, "Si₃N₄": {"cell": "1.16 nm², with 121 atoms in the slab and its layer, 1×1 k-points and a cutoff of 540 eV", "not_searched": ["The clean face's reaction N–H* + Ru(dmbd)(CO)₃ → N–Ru(CO)₃(dmbd·H)* wasn't searched here."], "whole_molecule": {"held_by": "no bond or hydrogen bond, going by distances", "shortest_distances_Å": {"its O to the face's Si": 3.02}, "height_of_its_Ru_above_the_undisturbed_layer's_highest_heavy_atom_Å": 1.3, "bader_charge_of_the_bound_molecule_e": -0.01, "binding_energy_eV": {"r²SCAN+rVV10": -0.78, "rev-vdW-DF2": -0.68, "optB88-vdW": -0.95, "HSE06-D3(BJ)": -0.82, "ωB97M-V": -0.82, "spread": "0.27 eV (35%)"}, "vibrations": "estimated", "desorption": {"log10_prefactor_per_second_at_250_C": 18.4, "log10_rate_constant_per_second": {"r²SCAN+rVV10": [12.0, 13.0], "rev-vdW-DF2": [11.6, 13.0, "at once"], "optB88-vdW": [8.4, 10.4, 11.6], "HSE06-D3(BJ)": [10.0, 11.6, 12.7], "ωB97M-V": [10.0, 11.6, 12.7]}}}, "fastest_reaction_by_r²SCAN+rVV10_at_250_C": {"equation": "[C₂H₃O₂]* + Ru(dmbd)(CO)₃ → [C₂H₃O₂]Ru(dmbd)(CO)₂* + CO, where the inhibitor's group is in square brackets", "doubts": ["Some of these results are doubtful; see the notes after them."], "sort": "an attack at a lone pair of the inhibitor's O", "lengths_at_its_top_Å": {"Ru–C, parting": 2.58, "Ru–O, forming": 2.68}, "reaction_energy_with_the_by_product_in_the_gas_eV": {"r²SCAN+rVV10": 0.91, "optB88-vdW": 0.75, "HSE06-D3(BJ)": 0.97, "ωB97M-V": 0.61}, "desorption_barrier_of_the_by_product_eV": {"r²SCAN+rVV10": 0.25, "rev-vdW-DF2": 0.24, "optB88-vdW": 0.32, "HSE06-D3(BJ)": 0.27, "ωB97M-V": 0.27, "spread": "0.08 eV (32%)"}, "vibrations": "estimated", "log10_prefactor_per_second_at_250_C": 13.0, "notes_on_the_results": {"doubts": ["Its saddle wasn't followed down to the reactants and the products."]}}, "other_reactions": [{"equation": "Ru(dmbd)(CO)₃ → Ru(dmbd)(CO)₂* + CO", "doubts": ["Some of these results are doubtful; see the notes after them."], "r²SCAN+rVV10": {"reaction_energy_with_the_by_product_in_the_gas_eV": 0.65}, "notes_on_the_results": {"doubts": ["Its saddle wasn't followed down to the reactants and the products."]}}, {"equation": "Ru(dmbd)(CO)₃ → RuC₉H₁₀O₃(NH₂)*, with what it took from the face in brackets", "doubts": ["Some of these results are doubtful; see the notes after them."], "r²SCAN+rVV10": {"reaction_energy_eV": -0.67}, "notes_on_the_results": {"doubts": ["Its saddle wasn't followed down to the reactants and the products."]}}]}}, "comparison": {"about": "These are calculated steps on ideal slabs, and no forecast of whether or where a film grows, even where the methods agree. A rule that we built on such steps called 22 of 50 published cases of selective deposition rightly (44%), where always saying “no selectivity” gets 25. What follows comes from the same states as the rates above. The precursor's uptake is how often an empty site gains it for at least a second. Where the bound molecule stays that long, every collision is assumed to count, less any that a calculated saddle before that state turns back. Otherwise it's the collisions times the chance of its likeliest reaction that leaves its central atom there. It has a range where a product can fall back or carry that atom off, or where the whole molecule, if it ignored its neighbours, would fill most sites but leaves within a second, as the further step that uses that state up takes a second or no time. Where r²SCAN+rVV10 has a by-product leave within that second, its calculated exit is the further step, and gives no range. By our own criterion the inhibitor stays where a lone molecule takes the layer's form within 100 s at 100 Pa, and then can't return to the gas within a second. A form that loses an H to a metal, or an acidic one to a bare metallic nitride's N or a metal's adsorbed O (whose hop to the metal is assumed), stays instead unless it's over 0.2 eV uphill in free energy, with that H adsorbed or gone as H₂ at 0.1 Pa, and always where we lack the H's energy. The layer is then taken to be complete, unless heat removes one of its molecules, or takes one over the top of a scission on a metal (other than a β hydrogen's), within a second, which may only thin it, and the precursor then has no rate. Nor has it where a form that wouldn't last crosses such a top, or loses one of two fragments other than H, sooner than it returns to the gas. Otherwise, where no form stays the surface is taken to be clean, though a few molecules may still break there, and where only another form does, whose layer wasn't calculated, the precursor has no rate. A layer is full by our own cut-off on what a further molecule gains, and a missing molecule's site is as it was before the inhibitor came. Further bonds, cross-links and reactions of a molecule's leftover ligands are left out, and only a few sorts of loss were searched. A form that has given off a by-product is assumed not to return, though on a hydroxylated oxide it might, by taking a neighbouring OH's proton.", "the_inhibitor's_fate": {"TiN(100)": {"note": "These leave out a possible way of decomposing, which wasn't searched.", "r²SCAN+rVV10": ["stays", "stays", "stays"], "rev-vdW-DF2": ["stays", "stays", "stays"], "optB88-vdW": ["stays", "stays", "stays"]}, "Si₃N₄": {"r²SCAN+rVV10": ["stays", "stays", "stays"], "rev-vdW-DF2": ["stays", "stays", "stays"], "optB88-vdW": ["stays", "stays", "stays"], "HSE06-D3(BJ)": ["stays", "stays", "stays"], "ωB97M-V": ["stays", "stays", "stays"]}}, "log10_of_the_precursor's_uptake_on_TiN(100)_over_that_on_Si₃N₄": {"without the inhibitor": {"rev-vdW-DF2": ["15.7 to 17.1", "12.1 to 13.4", "9.7 to 10.9"], "optB88-vdW": [14.2, 12.3, 10.6]}}, "at_250_C": {"the inhibitor": "By r²SCAN+rVV10, on TiN(100) the inhibitor stays, and on Si₃N₄ it stays. On TiN(100) the layer's form lasts only if the H that it loses is carried off. On TiN(100) the layer may decompose far sooner than calculated, by a scission that wasn't searched.", "without the inhibitor": "By r²SCAN+rVV10, on TiN(100) the precursor is taken up by reacting (Ru(dmbd)(CO)₃ → Ru(CO)₃* + dmbd*), at very roughly 10^4 s⁻¹. On TiN(100) the top is no saddle, so the rate is rough. On Si₃N₄ the precursor is taken up by reacting (Ru(dmbd)(CO)₃ → Ru(dmbd)(CO)₂* + CO), at under 10^-10 s⁻¹. Its calculated uptake is at least tenfold faster on TiN(100) by all 3 methods."}}}